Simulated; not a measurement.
{"formula": "Fe2P", "space_group": "P-62m", "property": "relaxed structure and ground state", "method": {"name": "OFR2", "program": "VASP 6.6.1", "in_general": "The crystal is relaxed with density functional theory in VASP, a plane-wave PAW code, using OFR2, a meta-GGA functional that takes the density's Laplacian in place of the orbitals' kinetic energy, with spin. DFT starts from a learned potential's guess (PET-MAD or PET-OMat) where that lies near the starting structure, and from the starting structure too where the guess goes far. A few collinear magnetic orders are tried wherever a moment survives, and the relaxation keeps the starting symmetry unless such an order lowers it. All this is at 0 K, for perfectly ordered crystals, without zero-point energy, spin–orbit coupling, a Hubbard U or long-range dispersion forces. VASP gives the energies, forces and stresses, and our own optimiser moves the atoms and the cell, with the stress corrected for the finite cutoff. In our tests 14 of 17 magnets with up to four atoms gave a result, for 4 to 38 core-hours each, and most larger ones hadn't after three hours on 16 CPUs. Its stress missed its energy's slope by enough to move the volumes of elemental H, Mn and Fe by 4 to 5%, and its forces on Zr were noisy by up to 0.08 eV/Å. Two elements that it doesn't take here converged in it to energies that seem too low by over 0.1 eV per atom, and a compound could do the same.", "caveats": ["In our tests this functional took one or more elements, which it isn't run on, to energies that seem too low by over 0.1 eV per atom. A compound could do the same."]}, "values": {"volume_Å3_per_atom": 10.84, "density_g_per_cm3": 7.28, "formation_energy_eV_per_atom": -0.405, "band_gap_eV": 0.0, "magnetic_order": "ferromagnetic", "net_spin_moment_μB_per_formula_unit": 2.98, "largest_atomic_spin_moment_μB": 2.22}, "structure": {"cell": {"a": 5.762, "c": 3.394}, "sites": [["Fe", "3f", 0.4116, 0, 0], ["Fe", "3g", 0.7424, 0, 0.5], ["P", "1a", 0, 0, 0], ["P", "2d", "1/3", "2/3", 0.5]], "relaxed_in": "OFR2", "starting_structure": "a measured one from the Crystallography Open Database", "before_relaxation": {"space_group": "P-62m", "cell": {"a": 5.868, "c": 3.458}, "sites": [["Fe", "3f", 0.404, 0, 0], ["Fe", "3g", 0.745, 0, 0.5], ["P", "1a", 0, 0, 0], ["P", "2d", "1/3", "2/3", 0.5]]}}, "measured": ["Measured at 295 K: a = 5.868 Å and c = 3.458 Å (Fujii et al., Journal of the Physical Society of Japan, 1979; COD 9012615). The relaxed volume is 5.4% smaller. In the measured cell, the relaxed fractional coordinates put every atom within 0.05 Å of its measured place."], "notes_on_the_results": {"notes": ["Relaxed Fe₂P: space group P-62m, 9 atoms in the primitive cell, 10.84 Å³ per atom, 7.28 g/cm³", "Neighbours: Fe1 has 5 P (1 at 2.37 and 4 at 2.43 Å) and 6 Fe (2 at 2.55 and 4 at 2.68 Å). Fe2 has 4 P (2 at 2.17 and 2 at 2.25 Å) and 8 Fe (2 at 2.55, 2 at 2.57 and 4 at 2.68 Å) [FeP₄ tetrahedron, angles 98 to 115°]. P1 has 9 Fe (6 at 2.25 and 3 at 2.37 Å) [PFe₉ tricapped trigonal prism]. P2 has 9 Fe (3 at 2.17 and 6 at 2.43 Å) [PFe₉ tricapped trigonal prism].", "Formation energy: −0.405 eV per atom, from ferromagnetic bcc Fe (space group Im-3m) and black P (space group Cmce; measured enthalpies usually start from red P or else from white P, which lies higher).", "Magnetism: ferromagnetic, with a net moment of 2.98 μB per formula unit (μ₀M = 1.068 T). The moments within atomic spheres, whose radii are about 0.4 of each atom's shortest bond and so grow with it, are Fe1 2.22, Fe2 0.83, P2 −0.03 μB.", "This is the lowest state found from 17 collinear starts. On the structure relaxed from parallel spins, rougher runs with fewer k-points give the states these energies in meV per Fe, by the share of pairs that are opposed: parallel, 0; none of Fe1–Fe2 at 2.55 Å, none of Fe2–Fe2 at 2.57 Å, half of Fe1–Fe2 at 2.68 Å, 2/3 of Fe1–Fe1 at 3.01 Å and none at 3.39 Å (0.9 to 2.1 μB on only 5/6 of the Fe), +49; none of Fe1–Fe2 at 2.55 Å, 2/3 of Fe2–Fe2 at 2.57 Å, 2/3 of Fe1–Fe2 at 2.68 Å, 2/3 of Fe1–Fe1 at 3.01 Å and none at 3.39 Å, +55. With each relaxed and with the full k-points, the best other state lies 43 meV per Fe higher. The list leaves out further states, from +63 up.", "Band gap (OFR2): none, so it is a metal. The density of states at the Fermi level, averaged over about 0.1 eV, is 0.63 per eV per atom. Its spin polarisation is 62%, in favour of the minority spin."]}, "run_times": {"this_calculation": ["VASP, OFR2 single point, 7 runs (9 atoms, light settings): from 2.7 min (360 k-points) to 12 min (243 k-points, spin-polarised) on 4 vCPUs (AMD EPYC), summing to 47 min.", "VASP, OFR2 single point, 16 runs (spin-polarised): from 3.1 min (9 atoms, 360 k-points, light settings) to 49 min (18 atoms, 180 k-points, light settings) on 16 vCPUs, summing to 3.5 h.", "The learned potential PET-OMat, finite-difference Hessian to precondition DFT's relaxation, 8 runs: from 7 s to 13 s (both of those: 9 atoms) on 4 vCPUs (AMD EPYC), summing to 84 s.", "VASP, OFR2 relaxation, 7 runs (spin-polarised): from 16 min (9 atoms, 243 k-points, 6 steps) to 62 min (9 atoms, 225 k-points, 12 steps) on 16 vCPUs, summing to 3.9 h.", "VASP, OFR2 relaxation (18 atoms, 294 k-points, spin-polarised, 3 steps): 23 min on 32 vCPUs (AMD EPYC).", "VASP, OFR2 single point with band energies (9 atoms, 588 k-points, bands at 120 k-points, spin-polarised): 8.4 min on 16 vCPUs (AMD EPYC).", "Together these used 135 vCPU-hours."]}}